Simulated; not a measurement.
{"formula": "La2Ni3PtSn4", "space_group": "P-4m2", "property": "relaxed structure and formation energy", "method": {"name": "r²SCAN", "program": "dft", "known_error": "On alloys and other crystals with few anions or none in our tests, it missed measured formation enthalpies by 0.05 eV per atom and volumes by 1.5% on average. Its competing phases and elements may have used any of our builds. Put on one zero, their energies agreed within 0.13 meV per atom in nine of ten, but about one magnetic run in fifty ended in another state."}, "notes": ["A learned potential took the relaxation's first steps, and DFT finished it. No distortion of lower symmetry was looked for, except any that an order of spins or orbitals brings, so the crystal may be unstable against one.", "The values with spin–orbit coupling rest on a further run, with no atom moved. All the others leave it out.", "The hull is built from a list of measured and predicted phases of these elements, in the same method. Most of those were relaxed by a learned potential and then loosely by DFT, which in a few left the potential's cell as it was.", "In our tests the cohesive energies of 22 transition metals missed by 0.4 eV per atom on average, and a compound carries its elements' errors in proportion.", "The states at the Fermi level are averaged over about 0.1 eV.", "A label such as Ni1 counts that element's sites, in the structure's order.", "The formation energy is relative to double hcp La, ferromagnetic fcc Ni, fcc Pt and grey Sn.", "Our list of phases has no other structure of this formula, so none was compared.", "r²SCAN puts grey tin, the reference for Sn, about 0.1 eV per atom too far below white tin, the metal (against the real difference in Mehl et al., arXiv:2010.07168). So a metal's formation energy can be about 0.1 eV too high for each Sn atom, as our fit to measured intermetallics also finds, with a wide scatter. That changes its energy above the hull only where elemental Sn is a competing phase."], "structure": {"cell": {"a": 4.507, "c": 10.281}, "sites": [["La", "2g", 0, 0.5, 0.2438], ["Ni", "1a", 0, 0, 0], ["Ni", "2g", 0, 0.5, 0.6215], ["Pt", "1b", 0.5, 0.5, 0], ["Sn", "1c", 0.5, 0.5, 0.5], ["Sn", "1d", 0, 0, 0.5], ["Sn", "2g", 0, 0.5, 0.8659]], "relaxed_in": "r²SCAN", "before_relaxation": {"source": "a calculated one from the Alexandria database", "space_group": "P-4m2", "cell": {"a": 4.547, "c": 10.307}, "sites": [["La", "2g", 0, 0.5, 0.2427], ["Ni", "1a", 0, 0, 0], ["Ni", "2g", 0, 0.5, 0.6222], ["Pt", "1b", 0.5, 0.5, 0], ["Sn", "1c", 0.5, 0.5, 0.5], ["Sn", "1d", 0, 0, 0.5], ["Sn", "2g", 0, 0.5, 0.8662]]}}, "values": {"formation_energy_eV_per_atom": -0.668, "energy_above_hull_meV_per_atom": 18, "cohesive_energy_eV_per_atom": 4.72, "band_gap_eV": 0.0, "states_at_fermi_level_per_eV_per_atom": 0.61, "unenhanced_sommerfeld_coefficient_mJ_per_K2_per_mol_of_atoms": 1.44, "density_g_per_cm3": 8.93, "volume_Å3_per_atom": 20.89, "magnetic_order": "none", "formation_energy_with_spin_orbit_eV_per_atom": -0.663, "band_gap_with_spin_orbit_eV": 0.0, "states_at_fermi_level_with_spin_orbit_per_eV_per_atom": 0.61, "dimensions_of_bonding": 3, "is_polar": false, "nearest_neighbours_Å": {"Ni–Sn": 2.51, "Pt–Sn": 2.64, "La–Ni": 3.37}, "neighbours": {"La": "6 Ni (2 at 3.37 and 4 at 3.48 Å), 2 Pt at 3.37 Å and 8 Sn (4 at 3.38 and 4 at 3.47 Å) [1 more Sn at 3.88 Å]", "Ni1": "4 Sn at 2.64 Å, 4 Pt at 3.19 Å and 4 La at 3.37 Å", "Ni2": "5 Sn (1 at 2.51 and 4 at 2.58 Å) and 4 La at 3.48 Å", "Pt": "4 Sn at 2.64 Å, 4 Ni at 3.19 Å and 4 La at 3.37 Å", "Sn1 and Sn2": "4 Ni at 2.58 Å, 4 Sn at 3.19 Å and 4 La at 3.47 Å", "Sn3": "3 Ni (1 at 2.51 and 2 at 2.64 Å), 2 Pt at 2.64 Å and 4 La at 3.38 Å [1 more La at 3.88 Å]"}, "lowest_mixture_of_other_formulas": [{"formula": "LaNi2Sn2", "space_group": "P2_1/m", "share_of_atoms": 0.562, "formation_energy_eV_per_atom": -0.578, "structure_is_from": "OQMD"}, {"formula": "La3Pt4Sn6", "space_group": "P2_1/m", "share_of_atoms": 0.163, "formation_energy_eV_per_atom": -0.992, "structure_is_by_analogy": true}, {"formula": "LaPtSn", "space_group": "P-62m", "share_of_atoms": 0.15, "formation_energy_eV_per_atom": -1.159, "structure_is_from": "the Materials Project"}, {"formula": "Ni3Sn2", "space_group": "Pnma", "share_of_atoms": 0.125, "formation_energy_eV_per_atom": -0.215, "structure_is_from": "the Materials Project"}], "energy_above_that_mixture_meV_per_atom": 18}, "notes_on_the_results": {"notes": ["No lower state came from starting with parallel or opposed spins. The first, coarse run had moments, which died in the relaxation."]}, "run_times": {"relaxation_and_ground_state": ["The learned potential PET-OMat, first guess at the structure, which DFT may not use (10 atoms): 10 s on 4 vCPUs (AMD EPYC).", "r²SCAN single point, 9 runs (10 atoms): from 15 s (192 k-points, light settings) to 34 s (192 k-points, spin-polarised, light settings) on 4 vCPUs (AMD EPYC), summing to 3.5 min.", "r²SCAN single point, 3 runs (20 atoms, spin-polarised, light settings): from 25 s (98 k-points) to 48 s (128 k-points) on 16 vCPUs (AMD EPYC), summing to 1.7 min.", "r²SCAN relaxation, 2 runs (10 atoms, 192 k-points, spin-polarised, 4 steps): 18 to 22 s each on 16 vCPUs (AMD EPYC).", "r²SCAN single point with band energies (10 atoms, 216 k-points, bands at 121 k-points): 14 s on 16 vCPUs (AMD EPYC).", "r²SCAN single point with density of states (10 atoms, 147 k-points, 1,176-point k-mesh for the density of states): 12 s on 16 vCPUs (AMD EPYC).", "r²SCAN+SOC single point with density of states (10 atoms, 147 k-points, 1,176-point k-mesh for the density of states): 48 s on 16 vCPUs (AMD EPYC).", "Together these used 72 vCPU-minutes."]}}